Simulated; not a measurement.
{"formula": "MgPd6Te2", "space_group": "P-62m", "property": "plasma frequency and Fermi velocity", "method": {"name": "r²SCAN", "program": "The DFT code and BoltzTraP2 26.3.1", "known_error": "In our tests on 28 metals, its plasma frequencies missed the measured ones by 13% in the median and were mostly too high, most of all in the magnets Fe and FeSn, at 1.7 and 2.6 times the measured."}, "notes": ["BoltzTraP2 interpolated the bands from 294 irreducible k-points. The sums over the Fermi surface are at 300 K, without spin–orbit coupling. The plasma frequency is Drude's, unscreened. All electrons are taken to have one mean free path λ, which isn't calculated. Correlations that make electrons heavier are left out."], "values": {"plasma_frequency_eV": 3.54, "rms_fermi_velocity_1e5_m_per_s": 4.55, "resistivity_times_mean_free_path_1e-16_ohm_m2": 19.8, "lowest_plasma_frequency_eV": 3.32, "highest_plasma_frequency_eV": 3.94, "resistivity_times_mean_free_path_along_best_axis_1e-16_ohm_m2": 16.8, "resistivity_times_mean_free_path_along_worst_axis_1e-16_ohm_m2": 21.7}, "structure": {"cell": {"a": 7.072, "c": 3.584}, "sites": [["Mg", "1a", 0, 0, 0], ["Pd", "3f", 0.3811, 0, 0], ["Pd", "3g", 0.7345, 0, 0.5], ["Te", "2d", "1/3", "2/3", 0.5]], "relaxed_in": "r²SCAN", "starting_structure": "a calculated one from the Alexandria database"}, "ground_state": {"method": "r²SCAN", "program": "dft", "energy_above_hull_meV_per_atom": 103, "magnetic_order": "none"}, "notes_on_the_results": {"notes": ["The plasma frequency is 3.32 eV in the ab plane and 3.94 along c, with a root mean square of 3.54. On their own k-mesh, these sums have 0.40 states per eV and atom at the Fermi level.", "The resistivity times λ is 21.7 × 10⁻¹⁶ Ω m² in the ab plane and 16.8 along c, with a harmonic mean of 19.8."]}, "run_times": {"this_property": ["r²SCAN single point with band energies (9 atoms, 396 k-points, bands at 56 k-points): 41 s on 4 vCPUs (Intel Xeon).", "r²SCAN single point with band energies, 4 runs (9 atoms, 396 k-points): from 19 s (bands at 140 k-points) to 60 s (bands at 320 k-points) on 16 vCPUs (Intel Xeon), summing to 2.2 min.", "BoltzTraP2, band interpolation and Boltzmann transport, 3 runs (9 atoms, 4 bands): from 4 s (140 irreducible k-points) to 6 s (294 irreducible k-points) on 4 vCPUs (AMD EPYC), summing to 15 s.", "Together these used 39 vCPU-minutes."]}}